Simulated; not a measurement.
{"formula": "Ag2BeSnS4", "space_group": "I-42m", "property": "lattice thermal conductivity", "of": {"temperature_K": 300}, "method": {"name": "the phonons' Boltzmann equation with three-phonon, four-phonon and isotope scattering, and wave-like tunnelling between branches, on forces from r²SCAN", "program": "The DFT code, phono3py 4.13 and FourPhonon 1.3, with our own scripts for the force constants", "known_error": "In our test of r²SCAN near 300 K on 7 crystals with such strongly damped phonons, it was typically a factor of 1.4 from the measured value, and mostly too low."}, "notes": ["The crystal is taken as perfectly ordered, and any mixing of its elements on one kind of site, as in a solid solution, would usually lower the conductivity, and greatly if their masses differ widely.", "The conductivity is a mean over directions, for the perfect lattice as it is at 0 K, whether or not that survives to this temperature.", "The force constants were fitted to the forces in 140 randomly displaced supercells, with Born charges found by perturbation theory with r²SCAN.", "The strongest bonds set the cubic forces' share, which says little of a loosely held atom.", "The carriers' medians are weighted by the heat that each mode carries, and that of the free path needn't be the product of the other two. These medians follow whichever modes still carry the heat, so more scattering can raise them.", "Branches are counted from the lowest at each wavevector.", "The phonons' mesh has 1,210 wavevectors, and a listed mode's share of the heat is that of all its equivalent wavevectors together. The modes nearest Γ also stand for the longer waves that the mesh misses, so their shares, and those of the lowest frequencies, depend on the mesh. The four-phonon rates are sampled at random, so the lifetime and share of a mode that is scattered mostly that way can be far off.", "Tunnelling between branches is in the conductivity, and is left out of the shares of the heat and of the medians.", "Wavevectors q are in the reciprocal axes of the conventional cell.", "The values leave out spin–orbit coupling.", "The remaining notes are on the crystal's structure and ground state.", "r²SCAN puts Cu's and Ag's filled d levels too high, so such a compound's gap is typically 0.6 to 1.1 eV too narrow, and can close."], "caution": "Some of these results are doubtful; see the notes after them.", "values": {"conductivity_W_per_m_K": 1.1, "conductivity_by_axis_W_per_m_K": {"a": 1.3, "b": 1.3, "c": 0.76}, "isotopically_pure_conductivity_W_per_m_K": 1.1, "conductivity_in_100_nm_grains_W_per_m_K": 0.91, "conductivity_by_axis_within_one_100_nm_grain_W_per_m_K": {"a": 1.1, "b": 1.1, "c": 0.55}, "frequency_below_which_heat_is_carried_in_100_nm_grains_cm-1": {"50%": 67, "90%": 247}, "percent_of_heat_by_the_lowest_three_branches_in_100_nm_grains": 40, "lattice_thermal_diffusivity_mm2_per_s": 0.64, "isochoric_heat_capacity_MJ_per_m3_K": 1.74, "heat_carriers": {"median_free_path_nm": 6.8, "median_speed_km_per_s": 1.9, "median_lifetime_ps": 2.9, "percent_of_heat_capacity_that_carries_half_the_heat": 1.3}, "frequency_below_which_heat_is_carried_cm-1": {"50%": 44, "90%": 204}, "percent_of_heat_by_frequency_cm-1": {"0 to 50": 52, "50 to 100": 32, "100 to 150": 4, "150 to 200": 1, "200 to 250": 2, "250 to 300": 1, "300 to 350": 4, "over 350": 3}, "percent_of_heat_by_branch": {"1": 18, "2": 18, "3": 15, "4": 1, "5": 4, "6": 3, "7 to 24": 41}, "modes_that_carry_the_most_heat": [{"branch": 3, "at": "q = (1/11, 0, 0)", "equivalent_wavevectors": 4, "frequency_cm-1": 23, "speed_km_per_s": 3.6, "lifetime_ps": 19, "percent_of_heat": 4.0}, {"branch": 1, "at": "q = (1/11, 0, 1/5)", "equivalent_wavevectors": 8, "frequency_cm-1": 15, "speed_km_per_s": 1.7, "lifetime_ps": 50, "percent_of_heat": 3.8}, {"branch": 3, "at": "q = (0, 0, 1/5)", "equivalent_wavevectors": 2, "frequency_cm-1": 26, "speed_km_per_s": 4.7, "lifetime_ps": 22, "percent_of_heat": 3.6}, {"branch": 1, "at": "q = (1/11, 0, 0)", "equivalent_wavevectors": 4, "frequency_cm-1": 12, "speed_km_per_s": 1.9, "lifetime_ps": 60, "percent_of_heat": 3.4}, {"branch": 2, "at": "q = (1/11, 1/11, 0)", "equivalent_wavevectors": 4, "frequency_cm-1": 20, "speed_km_per_s": 2.3, "lifetime_ps": 42, "percent_of_heat": 3.0}, {"branch": 2, "at": "q = (1/11, 0, 0)", "equivalent_wavevectors": 4, "frequency_cm-1": 16, "speed_km_per_s": 2.5, "lifetime_ps": 26, "percent_of_heat": 2.6}, {"branch": 3, "at": "q = (1/11, 0, 1/5)", "equivalent_wavevectors": 8, "frequency_cm-1": 34, "speed_km_per_s": 3.7, "lifetime_ps": 6.8, "percent_of_heat": 2.5}, {"branch": 1, "at": "q = (1/11, 1/11, 1/5)", "equivalent_wavevectors": 8, "frequency_cm-1": 15, "speed_km_per_s": 1.4, "lifetime_ps": 43, "percent_of_heat": 2.1}], "heat_capacity_weighted_anharmonic_linewidth_percent_of_frequency": 5.3, "cubic_forces_at_classical_thermal_displacements_percent_of_harmonic": 20, "four_phonon_percent_of_heat_carrying_phonons_scattering": 27, "tunnelling_percent_of_conductivity": 15}, "structure": {"cell": {"a": 5.25, "c": 12.269}, "sites": [["Ag", "4d", 0, 0.5, 0.25], ["Be", "2a", 0, 0, 0], ["Sn", "2b", 0, 0, 0.5], ["S", "8i", 0.2258, 0.2258, 0.108]], "relaxed_in": "r²SCAN", "starting_structure": "a calculated one, made by putting other elements into a structure from the Materials Project or the Crystallography Open Database and relaxing it with the learned potential PET-OMat"}, "ground_state": {"method": "r²SCAN", "program": "dft", "energy_above_hull_meV_per_atom": 36, "magnetic_order": "none"}, "notes_on_the_results": {"notes": ["The conductivity would be 38% higher without four-phonon scattering, and 1% higher in the relaxation-time approximation.", "Our own correction for the longest sound waves, which phono3py's mesh samples poorly, gives 11% of the conductivity.", "The grains' walls are taken to scatter every phonon. The conductivity in grains includes 0.17 W/(m K) of tunnelling, which was calculated again with the walls' scattering added to the modes' widths. The values by axis within one grain include tunnelling.", "Tunnelling isn't calculated again for the mean values without four-phonon scattering and with one isotope of each element, but is held at 0.17 W/(m K).", "By the fitted force constants, the lowest optical mode at Γ is 50 cm⁻¹, moving the atoms mostly perpendicular to c, with 65% of its kinetic energy on Ag and 26% on Sn; and the lowest mode of the waves that double the cell, at q = (1/2, 1/2, 0), is 30 cm⁻¹, moving the atoms mostly perpendicular to c, with 91% of its kinetic energy on Ag. Under 40 cm⁻¹ the fit can be off by tens of cm⁻¹, and can hide a weak instability. A mode can be low because its atoms are heavy, so these shares needn't show which atom is held most loosely.", "At 300 K its phonons are strongly damped. Heat then also shifts their frequencies, which is left out, and can change the value by a third or more.", "A separate calculation of its harmonic spectrum, by frozen waves, found no imaginary mode at its own wavevectors."]}, "run_times": {"this_property": ["Drawing of randomly displaced supercells: 2 s on 4 vCPUs (AMD EPYC).", "r²SCAN single point, 70 runs: from 9 s (24 atoms, 32 k-points) to 22 s (40 atoms, 24 k-points) on 16 vCPUs, summing to 15 min.", "r²SCAN single point, 74 runs: from 16 s (24 atoms, 16 k-points) to 33 s (32 atoms, 12 k-points) on 4 vCPUs (AMD EPYC), summing to 30 min.", "r²SCAN DFPT permittivity and Born charges with their ground state (8 atoms, 243 k-points, further k-points of its own for the field's response): 27 s on 16 vCPUs (AMD EPYC).", "phono3py and FourPhonon, phonon Boltzmann transport with three-phonon scattering and randomly sampled four-phonon processes, after a fit of force constants to given forces (8 atoms, 1,210 three-phonon q-points): 2.4 min on 16 vCPUs (Intel Xeon).", "Together these used 6.8 vCPU-hours."]}}